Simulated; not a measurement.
{"formula": "SrFeOSe", "space_group": "Pnma", "property": "relaxed structure and formation energy", "method": {"name": "r²SCAN", "program": "dft", "known_error": "On compounds other than oxides and halides in our tests, it missed measured formation enthalpies by 0.06 eV per atom and volumes by 1.6% on average. Its competing phases and elements may have used any of our builds. Put on one zero, their energies agreed within 0.13 meV per atom in nine of ten, but about one magnetic run in fifty ended in another state."}, "notes": ["A learned potential took the relaxation's first steps, and DFT finished it. No distortion of lower symmetry was looked for, except any that an order of spins or orbitals brings, so the crystal may be unstable against one.", "The hull is built from a list of measured and predicted phases of these elements, in the same method. Most of those were relaxed by a learned potential and then loosely by DFT, which in a few left the potential's cell as it was.", "In our tests the cohesive energies of 22 transition metals missed by 0.4 eV per atom on average, and a compound carries its elements' errors in proportion.", "Our list of phases has no other structure of this formula, so none was compared.", "r²SCAN can choose the wrong magnetic order, or give one to a crystal that really has none.", "r²SCAN puts the magnetic metals Cr, Fe and Co too low in energy beside many of their compounds, so this crystal's energy above the hull may be too high."], "caution": "Some of these results are doubtful; see the notes after them.", "structure": {"cell": {"a": 6.147, "b": 4.152, "c": 13.07}, "sites": [["Sr", "4c", 0.2445, 0.25, 0.0878], ["Fe", "4c", 0.1358, 0.25, 0.7974], ["O", "4c", 0.3293, 0.25, 0.6849], ["Se", "4c", 0.2438, 0.25, 0.401]], "relaxed_in": "r²SCAN", "before_relaxation": {"source": "a calculated one from the Open Quantum Materials Database", "space_group": "Pnma", "cell": {"a": 6.21, "b": 4.096, "c": 13.609}, "sites": [["Sr", "4c", 0.2481, 0.25, 0.0852], ["Fe", "4c", 0.1278, 0.25, 0.7971], ["O", "4c", 0.3135, 0.25, 0.6817], ["Se", "4c", 0.2458, 0.25, 0.4025]]}}, "values": {"formation_energy_eV_per_atom": -1.828, "energy_above_hull_meV_per_atom": 77, "cohesive_energy_eV_per_atom": 4.79, "band_gap_eV": 1.33, "gap_is_direct": false, "least_direct_gap_eV": 1.48, "density_g_per_cm3": 4.75, "volume_Å3_per_atom": 20.85, "magnetic_order": "antiferromagnetic", "kind_of_order_is_decided_in_this_method": true, "net_moment_μB_per_formula_unit": 0.0, "dimensions_of_bonding": 3, "is_polar": false, "nearest_neighbours_Å": {"Fe–O": 1.89, "Sr–O": 2.47, "Fe–Se": 2.59}, "neighbours": {"Sr": "2 O at 2.47 Å (114° apart) and 4 Se (1 at 3.07, 1 at 3.08 and 2 at 3.21 Å) [SrO₂Se₄ octahedron, angles 78 to 114°]", "Fe": "2 O at 1.89 and 1.90 Å (136° apart) and 2 Se at 2.59 Å [FeO₂Se₂ tetrahedron, angles 103 to 136°]", "O": "2 Fe at 1.89 and 1.90 Å (122° apart) and 2 Sr at 2.47 Å", "Se": "2 Fe at 2.59 Å (107° apart) and 4 Sr (1 at 3.07, 1 at 3.08 and 2 at 3.21 Å)"}, "shortest_distances_of_other_pairs_Å": {"Fe–Fe": 3.31, "Sr–Fe": 3.47}, "lowest_mixture_of_other_formulas": [{"formula": "SrSe", "space_group": "Fm-3m", "share_of_atoms": 0.5, "formation_energy_eV_per_atom": -2.376, "structure_is_from": "the Materials Project"}, {"formula": "Fe3O4", "space_group": "Fd-3m", "share_of_atoms": 0.438, "formation_energy_eV_per_atom": -1.639, "structure_is_from": "the Materials Project"}, {"formula": "Fe", "share_of_atoms": 0.062}], "energy_above_that_mixture_meV_per_atom": 77}, "notes_on_the_results": {"notes": ["Through its 2 O and 4 Se, Sr shares edges with 6 Sr and 3 Fe, and corners with 2 Sr (Sr–Se–Sr 175°) and 6 Fe. Through its 2 O and 2 Se, Fe shares edges with 3 Sr, and corners with 6 Sr and 4 Fe (Fe–O/Se–Fe 107 to 122°).", "The formation energy is relative to fcc Sr (ferromagnetic in r²SCAN, unlike the real metal; the moments lower that metal by about 8 meV per Sr atom), ferromagnetic bcc Fe, O₂ molecules and trigonal Se.", "The band gap is indirect, from a point near k = (0.47, 0.15, 0) to the zone-boundary point k = (0, 0.5, 0.5). The least direct gap lies at the zone-boundary point k = (0, 0.5, 0.5). Here k is in the reciprocal axes of the conventional cell.", "Without a U, the gap in r²SCAN of a compound with moments on an open d shell can be several times too narrow."]}, "run_times": {"relaxation_and_ground_state": ["The learned potential PET-OMat, first guess at the structure, which DFT may not use (16 atoms): 8 s on 4 vCPUs (Intel Xeon).", "r²SCAN single point, 8 runs (16 atoms): from 9 s (32 k-points, light settings) to 20 s (32 k-points, spin-polarised, light settings) on 4 vCPUs (AMD EPYC), summing to 2.0 min.", "r²SCAN single point, 8 runs (spin-polarised): from 10 s (32 atoms, 16 k-points, light settings) to 28 s (16 atoms, 112 k-points) on 16 vCPUs, summing to 2.3 min.", "r²SCAN relaxation, 2 runs (16 atoms, spin-polarised): 16 s (30 k-points, 5 steps) and 26 s (64 k-points, 6 steps) on 16 vCPUs (AMD EPYC).", "r²SCAN single point with band energies, 3 runs (16 atoms, 120 k-points, spin-polarised): from 23 s (bands at 19 k-points) to 39 s (bands at 57 k-points) on 16 vCPUs (AMD EPYC), summing to 88 s.", "Together these used 79 vCPU-minutes."]}}